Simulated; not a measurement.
{"series": "Core levels after adsorption of RuCp2 on metals with adsorbed O", "what_changes": "the metal, with its usual cover of O", "about": "These values are gathered from the members' own records, and the series may have further members that aren't given here. A pair of members is compared in the methods that have both. The methods disagree on it if two put it in opposite orders, each by more than any stated margin, and it's otherwise too close to tell if one is within that margin. Signs are counted likewise. A percentage is null where the mean size is within the margin. Agreement between methods doesn't show that they're right.", "quantities": [{"quantity": "Ru 3d5/2 binding energy from the Fermi level, in eV", "methods_and_checks": ["Plane-wave PAW DFT in VASP 6.6.1, as the difference of total energies with and without a core hole, corrected on a surface for the hole's periodic images. Each functional takes the same structure, which r²SCAN+rVV10 in our DFT code relaxed, mostly from a learned potential's proposal. Each element's binding energies are tied to one measured line, so the functionals' agreement on their size shows little, and it's their changes between members that test them. The runs have a frozen core, and on our test molecules r²SCAN's 2p shifts of Al, Si, P and S were on average 6 to 7% larger than all-electron PySCF's, by up to 0.6 eV, and some metals' were off by as large a share or more. A small shift whose initial- and final-state parts nearly cancel can be off by a larger one. A member with unlike atoms of an element gives the sort that its note names. Unless the quantity names an element, that atom can be of another element from one member to the next, as the one that binds comes first. Outside metals each face has its own zero, its vacuum level, so a change of binding energy between faces includes that of their potentials, and spectra wouldn't show it as it stands. Members can differ in their site and coverage, and their own records have the known errors."], "members": [{"member": "Ru(0001), with a quarter layer of O in hcp hollows (2×2)", "note": "3d5/2 of Ru in RuCp2, bonded to 10 C; its sort is unchecked against measurements", "r²SCAN": 280.23, "RPBE": 280.21, "PBEsol": 280.1}, {"member": "Ir(111), with a quarter layer of O in fcc hollows (2×2)", "note": "3d5/2 of Ru in RuCp2, bonded to H and 10 C; its own record has a doubt; its sort is unchecked against measurements", "r²SCAN": 280.8, "RPBE": 280.77, "PBEsol": 280.67}], "agreement": {"margin": 0.1, "all methods": {"on_each_member's_sign": {"agree": 2, "disagree": 0}, "on_each_pair's_order": {"agree": 1, "disagree": 0}}, "RPBE against r²SCAN": {"on_each_member's_sign": {"agree": 2, "disagree": 0}, "on_each_pair's_order": {"agree": 1, "disagree": 0}, "mean_difference": -0.025, "mean_absolute_difference_as_percent_of_the_mean_size": 0.0, "mean_absolute_difference_in_changes_between_members_as_percent_of_their_mean_size": 1.8}, "PBEsol against r²SCAN": {"on_each_member's_sign": {"agree": 2, "disagree": 0}, "on_each_pair's_order": {"agree": 1, "disagree": 0}, "mean_difference": -0.13, "mean_absolute_difference_as_percent_of_the_mean_size": 0.0, "mean_absolute_difference_in_changes_between_members_as_percent_of_their_mean_size": 0.0}}}, {"quantity": "shift from free RuCp2's Ru bonded to 10 C, in eV", "methods_and_checks": ["Plane-wave PAW DFT in VASP 6.6.1, as the difference of total energies with and without a core hole, corrected on a surface for the hole's periodic images. Each functional takes the same structure, which r²SCAN+rVV10 in our DFT code relaxed, mostly from a learned potential's proposal. Each element's binding energies are tied to one measured line, so the functionals' agreement on their size shows little, and it's their changes between members that test them. The runs have a frozen core, and on our test molecules r²SCAN's 2p shifts of Al, Si, P and S were on average 6 to 7% larger than all-electron PySCF's, by up to 0.6 eV, and some metals' were off by as large a share or more. A small shift whose initial- and final-state parts nearly cancel can be off by a larger one. A member with unlike atoms of an element gives the sort that its note names. Unless the quantity names an element, that atom can be of another element from one member to the next, as the one that binds comes first. Outside metals each face has its own zero, its vacuum level, so a change of binding energy between faces includes that of their potentials, and spectra wouldn't show it as it stands. Members can differ in their site and coverage, and their own records have the known errors."], "members": [{"member": "Ru(0001), with a quarter layer of O in hcp hollows (2×2)", "note": "3d5/2 of Ru in RuCp2, bonded to 10 C; counted from free RuCp2's Ru bonded to 10 C; its sort is unchecked against measurements", "r²SCAN": -0.32, "RPBE": -0.43, "PBEsol": -0.32}, {"member": "Ir(111), with a quarter layer of O in fcc hollows (2×2)", "note": "3d5/2 of Ru in RuCp2, bonded to H and 10 C; counted from free RuCp2's Ru bonded to 10 C; its own record has a doubt; its sort is unchecked against measurements", "r²SCAN": 0.75, "RPBE": 0.58, "PBEsol": 0.69}], "agreement": {"margin": 0.1, "all methods": {"on_each_member's_sign": {"agree": 2, "disagree": 0}, "on_each_pair's_order": {"agree": 1, "disagree": 0}}, "RPBE against r²SCAN": {"on_each_member's_sign": {"agree": 2, "disagree": 0}, "on_each_pair's_order": {"agree": 1, "disagree": 0}, "mean_difference": -0.14, "mean_absolute_difference_as_percent_of_the_mean_size": 26.2, "mean_absolute_difference_in_changes_between_members_as_percent_of_their_mean_size": 5.6}, "PBEsol against r²SCAN": {"on_each_member's_sign": {"agree": 2, "disagree": 0}, "on_each_pair's_order": {"agree": 1, "disagree": 0}, "mean_difference": -0.03, "mean_absolute_difference_as_percent_of_the_mean_size": 5.6, "mean_absolute_difference_in_changes_between_members_as_percent_of_their_mean_size": 5.6}}}, {"quantity": "C 1s binding energy from the Fermi level, in eV", "methods_and_checks": ["Plane-wave PAW DFT in VASP 6.6.1, as the difference of total energies with and without a core hole, corrected on a surface for the hole's periodic images. Each functional takes the same structure, which r²SCAN+rVV10 in our DFT code relaxed, mostly from a learned potential's proposal. Each element's binding energies are tied to one measured line, so the functionals' agreement on their size shows little, and it's their changes between members that test them. The runs have a frozen core, and on our test molecules r²SCAN's 2p shifts of Al, Si, P and S were on average 6 to 7% larger than all-electron PySCF's, by up to 0.6 eV, and some metals' were off by as large a share or more. A small shift whose initial- and final-state parts nearly cancel can be off by a larger one. A member with unlike atoms of an element gives the sort that its note names. Unless the quantity names an element, that atom can be of another element from one member to the next, as the one that binds comes first. Outside metals each face has its own zero, its vacuum level, so a change of binding energy between faces includes that of their potentials, and spectra wouldn't show it as it stands. Members can differ in their site and coverage, and their own records have the known errors."], "members": [{"member": "Ru(0001), with a quarter layer of O in hcp hollows (2×2)", "note": "1s of C in RuCp2, bonded to H, 2 C and Ru, and to Ru of the surface; its sort is unchecked against measurements", "r²SCAN": 284.5, "RPBE": 284.56, "PBEsol": 284.62}, {"member": "Ir(111), with a quarter layer of O in fcc hollows (2×2)", "note": "1s of C in RuCp2, bonded to H, 2 C and Ru, and to Ir of the surface; its own record has a doubt; its sort is unchecked against measurements", "r²SCAN": 284.98, "RPBE": 285.06, "PBEsol": 285.13}], "agreement": {"margin": 0.1, "all methods": {"on_each_member's_sign": {"agree": 2, "disagree": 0}, "on_each_pair's_order": {"agree": 1, "disagree": 0}}, "RPBE against r²SCAN": {"on_each_member's_sign": {"agree": 2, "disagree": 0}, "on_each_pair's_order": {"agree": 1, "disagree": 0}, "mean_difference": 0.07, "mean_absolute_difference_as_percent_of_the_mean_size": 0.0, "mean_absolute_difference_in_changes_between_members_as_percent_of_their_mean_size": 4.2}, "PBEsol against r²SCAN": {"on_each_member's_sign": {"agree": 2, "disagree": 0}, "on_each_pair's_order": {"agree": 1, "disagree": 0}, "mean_difference": 0.135, "mean_absolute_difference_as_percent_of_the_mean_size": 0.0, "mean_absolute_difference_in_changes_between_members_as_percent_of_their_mean_size": 6.2}}}, {"quantity": "shift from free RuCp2's C bonded to H, 2 C and Ru, in eV", "methods_and_checks": ["Plane-wave PAW DFT in VASP 6.6.1, as the difference of total energies with and without a core hole, corrected on a surface for the hole's periodic images. Each functional takes the same structure, which r²SCAN+rVV10 in our DFT code relaxed, mostly from a learned potential's proposal. Each element's binding energies are tied to one measured line, so the functionals' agreement on their size shows little, and it's their changes between members that test them. The runs have a frozen core, and on our test molecules r²SCAN's 2p shifts of Al, Si, P and S were on average 6 to 7% larger than all-electron PySCF's, by up to 0.6 eV, and some metals' were off by as large a share or more. A small shift whose initial- and final-state parts nearly cancel can be off by a larger one. A member with unlike atoms of an element gives the sort that its note names. Unless the quantity names an element, that atom can be of another element from one member to the next, as the one that binds comes first. Outside metals each face has its own zero, its vacuum level, so a change of binding energy between faces includes that of their potentials, and spectra wouldn't show it as it stands. Members can differ in their site and coverage, and their own records have the known errors."], "members": [{"member": "Ru(0001), with a quarter layer of O in hcp hollows (2×2)", "note": "1s of C in RuCp2, bonded to H, 2 C and Ru, and to Ru of the surface; counted from free RuCp2's C bonded to H, 2 C and Ru; its sort is unchecked against measurements", "r²SCAN": -0.37, "RPBE": -0.44, "PBEsol": -0.3}, {"member": "Ir(111), with a quarter layer of O in fcc hollows (2×2)", "note": "1s of C in RuCp2, bonded to H, 2 C and Ru, and to Ir of the surface; counted from free RuCp2's C bonded to H, 2 C and Ru; its own record has a doubt; its sort is unchecked against measurements", "r²SCAN": 0.61, "RPBE": 0.51, "PBEsol": 0.64}], "agreement": {"margin": 0.1, "all methods": {"on_each_member's_sign": {"agree": 2, "disagree": 0}, "on_each_pair's_order": {"agree": 1, "disagree": 0}}, "RPBE against r²SCAN": {"on_each_member's_sign": {"agree": 2, "disagree": 0}, "on_each_pair's_order": {"agree": 1, "disagree": 0}, "mean_difference": -0.085, "mean_absolute_difference_as_percent_of_the_mean_size": 17.3, "mean_absolute_difference_in_changes_between_members_as_percent_of_their_mean_size": 3.1}, "PBEsol against r²SCAN": {"on_each_member's_sign": {"agree": 2, "disagree": 0}, "on_each_pair's_order": {"agree": 1, "disagree": 0}, "mean_difference": 0.05, "mean_absolute_difference_as_percent_of_the_mean_size": 10.2, "mean_absolute_difference_in_changes_between_members_as_percent_of_their_mean_size": 4.1}}}, {"quantity": "shift from the substrate's own line, of a surface atom that the species has changed, in eV", "methods_and_checks": ["Plane-wave PAW DFT in VASP 6.6.1, as the difference of total energies with and without a core hole, corrected on a surface for the hole's periodic images. Each functional takes the same structure, which r²SCAN+rVV10 in our DFT code relaxed, mostly from a learned potential's proposal. Each element's binding energies are tied to one measured line, so the functionals' agreement on their size shows little, and it's their changes between members that test them. The runs have a frozen core, and on our test molecules r²SCAN's 2p shifts of Al, Si, P and S were on average 6 to 7% larger than all-electron PySCF's, by up to 0.6 eV, and some metals' were off by as large a share or more. A small shift whose initial- and final-state parts nearly cancel can be off by a larger one. A member with unlike atoms of an element gives the sort that its note names. Unless the quantity names an element, that atom can be of another element from one member to the next, as the one that binds comes first. Outside metals each face has its own zero, its vacuum level, so a change of binding energy between faces includes that of their potentials, and spectra wouldn't show it as it stands. Members can differ in their site and coverage, and their own records have the known errors."], "members": [{"member": "Ru(0001), with a quarter layer of O in hcp hollows (2×2)", "note": "3d5/2 of surface Ru bonded to H and 9 Ru, and to C of the species; its sort is unchecked against measurements", "r²SCAN": -0.4, "RPBE": -0.37, "PBEsol": -0.34}, {"member": "Ir(111), with a quarter layer of O in fcc hollows (2×2)", "note": "4f7/2 of surface Ir bonded to 9 Ir, and to C of the species; its own record has a doubt; its sort is unchecked against measurements", "r²SCAN": -0.33, "RPBE": -0.32, "PBEsol": -0.32}], "agreement": {"margin": 0.1, "all methods": {"on_each_member's_sign": {"agree": 2, "disagree": 0}, "on_each_pair's_order": {"agree": 0, "disagree": 0, "too_close_to_tell": 1}}, "RPBE against r²SCAN": {"on_each_member's_sign": {"agree": 2, "disagree": 0}, "on_each_pair's_order": {"agree": 0, "disagree": 0, "too_close_to_tell": 1}, "mean_difference": 0.02, "mean_absolute_difference_as_percent_of_the_mean_size": 5.5, "mean_absolute_difference_in_changes_between_members_as_percent_of_their_mean_size": null}, "PBEsol against r²SCAN": {"on_each_member's_sign": {"agree": 2, "disagree": 0}, "on_each_pair's_order": {"agree": 0, "disagree": 0, "too_close_to_tell": 1}, "mean_difference": 0.035, "mean_absolute_difference_as_percent_of_the_mean_size": 9.6, "mean_absolute_difference_in_changes_between_members_as_percent_of_their_mean_size": null}}}]}